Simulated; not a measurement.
{"formula": "LaPt2AlSi", "space_group": "P4/nmm", "property": "relaxed structure and formation energy", "method": {"name": "r²SCAN", "program": "our DFT code", "known_error": "On alloys and other crystals with few anions or none in our tests, it missed measured formation enthalpies by 0.05 eV per atom and volumes by 1.5% on average. Its competing phases and elements may have used one too. Put on one zero, their energies agreed within 0.13 meV per atom in nine of ten, but about one magnetic run in fifty ended in another state."}, "notes": ["A learned potential took the relaxation's first steps, and DFT finished it. No distortion of lower symmetry was looked for, except any that an order of spins or orbitals brings, so the crystal may be unstable against one.", "The values with spin–orbit coupling rest on a further run, with no atom moved. All the others leave it out. In our tests on six compounds, our DFT code and VASP differed by 0.01 eV per atom on average in the coupling's effect on the formation energy.", "The hull is built from a list of measured and predicted phases of these elements, in the same method. Most of those were relaxed by a learned potential and then loosely by DFT, which in a few left the potential's cell as it was.", "In our tests the cohesive energies of 22 transition metals missed by 0.4 eV per atom on average, and a compound carries its elements' errors in proportion.", "The states at the Fermi level are averaged over about 0.1 eV.", "A label such as Pt1 counts that element's sites, in the structure's order.", "The formation energy is relative to double hcp La, fcc Pt, fcc Al and diamond Si.", "Our list of phases has no other structure of this formula, so none was compared."], "structure": {"origin_choice": 2, "cell": {"a": 4.295, "c": 10.225}, "sites": [["La", "2c", 0.25, 0.25, 0.2476], ["Pt", "2a", 0.75, 0.25, 0], ["Pt", "2c", 0.25, 0.25, 0.638], ["Al", "2b", 0.75, 0.25, 0.5], ["Si", "2c", 0.25, 0.25, 0.875]], "relaxed_in": "r²SCAN", "before_relaxation": {"source": "a calculated one from the Open Quantum Materials Database", "space_group": "P4/nmm", "origin_choice": 2, "cell": {"a": 4.312, "c": 10.258}, "sites": [["La", "2c", 0.25, 0.25, 0.2474], ["Pt", "2a", 0.75, 0.25, 0], ["Pt", "2c", 0.25, 0.25, 0.6374], ["Al", "2b", 0.75, 0.25, 0.5], ["Si", "2c", 0.25, 0.25, 0.8741]]}}, "values": {"formation_energy_eV_per_atom": -1.206, "energy_above_hull_meV_per_atom": 0, "cohesive_energy_eV_per_atom": 5.92, "band_gap_eV": 0.0, "states_at_fermi_level_per_eV_per_atom": 0.6, "unenhanced_sommerfeld_coefficient_mJ_per_K2_per_mol_of_atoms": 1.4, "density_g_per_cm3": 10.29, "volume_Å3_per_atom": 18.86, "magnetic_order": "none", "formation_energy_with_spin_orbit_eV_per_atom": -1.196, "band_gap_with_spin_orbit_eV": 0.0, "states_at_fermi_level_with_spin_orbit_per_eV_per_atom": 0.59, "dimensions_of_bonding": 3, "is_polar": false, "nearest_neighbours_Å": {"Pt–Si": 2.42, "Pt–Al": 2.57, "La–Pt": 3.25}, "neighbours": {"La": "8 Pt (4 at 3.25 and 4 at 3.32 Å), 4 Si at 3.29 Å and 4 Al at 3.36 Å [1 more Si at 3.81 Å]", "Pt1": "4 Si at 2.50 Å, 4 Pt at 3.04 Å and 4 La at 3.32 Å", "Pt2": "1 Si at 2.42 Å, 4 Al at 2.57 Å and 4 La at 3.25 Å", "Al": "4 Pt at 2.57 Å, 4 Al at 3.04 Å and 4 La at 3.36 Å [distorted cuboctahedron]", "Si": "5 Pt (1 at 2.42 and 4 at 2.50 Å) and 4 La at 3.29 Å [1 more La at 3.81 Å]"}, "shortest_distances_of_other_pairs_Å": {"Si–Si": 3.97}, "lowest_mixture_of_other_formulas": [{"formula": "La2Pt4AlSi3", "space_group": "P-4m2", "share_of_atoms": 0.667, "formation_energy_eV_per_atom": -1.204, "structure_is_from": "Alexandria"}, {"formula": "LaPt2Al2", "space_group": "I4/mmm", "share_of_atoms": 0.333, "formation_energy_eV_per_atom": -1.206, "structure_is_from": "Alexandria"}], "energy_above_that_mixture_meV_per_atom": -2}, "notes_on_the_results": {"notes": ["The relaxed crystal is itself among the listed phases, one from OQMD.", "No lower state came from starting with parallel or opposed spins."]}, "run_times": {"relaxation_and_ground_state": ["The learned potential PET-MAD, first guess at the structure, which DFT may not use (10 atoms): 11 s on 4 vCPUs (Intel Xeon).", "Our DFT code, r²SCAN single point, 8 runs (10 atoms): from 8 s (196 k-points, light settings) to 20 s (192 k-points, spin-polarised, light settings) on 4 vCPUs (AMD EPYC), summing to 2.0 min.", "Our DFT code, r²SCAN single point, 4 runs (20 atoms, spin-polarised, light settings): from 12 s to 16 s (both of those: 96 k-points) on 16 vCPUs (AMD EPYC), summing to 54 s.", "Our DFT code, r²SCAN relaxation (10 atoms, 196 k-points, 6 steps): 19 s on 4 vCPUs (AMD EPYC).", "Our DFT code, r²SCAN relaxation (10 atoms, 486 k-points, 4 steps): 10 s on 16 vCPUs (AMD EPYC).", "Our DFT code, r²SCAN single point with band energies (10 atoms, 256 k-points, bands at 126 k-points): 9 s on 16 vCPUs (AMD EPYC).", "Our DFT code, r²SCAN single point with density of states (10 atoms, 147 k-points, 1,176-point k-mesh for the density of states): 26 s on 4 vCPUs (AMD EPYC).", "Our DFT code, r²SCAN+SOC single point with density of states (10 atoms, 147 k-points, 1,176-point k-mesh for the density of states): 24 s on 16 vCPUs (AMD EPYC).", "Together these used 38 vCPU-minutes."]}}